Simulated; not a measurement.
{"formula": "Ba3ZrTi2O9", "space_group": "P-3m1", "property": "quasiparticle band gap", "method": {"name": "G₀W₀ from r²SCAN with the DFT code's correction for the incomplete basis, without phonons or spin–orbit coupling, but for the values that name the coupling", "program": "The DFT code, with the basis correction from", "known_error": "In our tests on 28 compounds of Ti, V or Cr, G₀W₀ from r²SCAN with the basis correction and the self-energy's diagonal alone missed 9 measured band gaps by 0.3 eV on average (by 6% in the median) and by 0.9 at worst, and was too wide in 7 and too narrow in 2. It lay from 0.27 eV below to 2.61 eV above the 19 measured optical gaps, which excitons can lower, and differed from them by 32% in the median. Spin–orbit coupling was included in 24 of those tests."}, "notes": ["For the gap with spin–orbit coupling, each band edge is moved as the coupling moves it in r²SCAN.", "Excitons absorb light below this gap: by some tens of meV in a covalent semiconductor, by up to several tenths of an eV in an oxide, and by 1 to 4 eV where molecular ions or separate groups, such as NO₂⁻ or VO₄³⁻, hold them."], "structure": {"cell": {"a": 5.742, "c": 7.042}, "sites": [["Ba", "1a", 0, 0, 0], ["Ba", "2d", "1/3", "2/3", 0.3275], ["Zr", "1b", 0, 0, 0.5], ["Ti", "2d", "1/3", "2/3", 0.8375], ["O", "3e", 0.5, 0, 0], ["O", "6i", 0.1719, 0.8281, 0.674]], "relaxed_in": "r²SCAN", "starting_structure": "a calculated one from the Alexandria database"}, "values": {"band_gap_eV": 3.69, "gap_type": "indirect", "valence_top_at": "A", "conduction_bottom_at": "Γ", "least_direct_gap_eV": 3.86, "least_direct_gap_at": "Γ", "numerical_error_eV": 0.25, "quasiparticle_weight_at_valence_top": 0.74, "quasiparticle_weight_at_conduction_bottom": 0.75, "gap_between_the_same_states_in_r²SCAN_eV": 2.54, "gap_between_the_same_states_with_bare_exchange_eV": null, "band_gap_with_spin_orbit_eV": 3.67, "least_direct_gap_with_spin_orbit_eV": 3.81}, "ground_state": {"method": "r²SCAN", "program": "dft", "energy_above_hull_meV_per_atom": 6, "band_gap_eV": 2.55, "magnetic_order": "none"}, "notes_on_the_results": {"notes": ["On 36 k-points, with the screening and the empty bands cut off at 100 eV, G₀W₀'s gap is an unconverged 3.66 eV between the final edge states. Extrapolating the mesh, from 18 and 36 points, changes that by 0.00 eV. The DFT code's own correction for the incomplete basis, taken from two further runs on that finer mesh, one without it and one with it and with the program's own choice of bands and screening cutoff, changes it by +0.03 eV. An edge lies between the mesh's points, where the correction is interpolated. The numerical error is about ±0.25 eV, mostly from the basis. The basis's share of that error isn't measured for this crystal, but is taken as 40% of the correction, and at least 0.25 eV.", "An edge lies at a k-point that only the coarser mesh has, so the gap with bare exchange isn't given.", "The compact d levels of Ti converge very slowly with the basis in GW, so where they form a band edge, the gap rests on the DFT code's correction for that basis, and may be off by a few tenths of an eV. Its accuracy isn't established for Ti, where the error may be larger.", "Spin–orbit coupling changes r²SCAN's gap by under 0.02 eV.", "As is usual, this G₀W₀ takes only the self-energy's diagonal, and linearises the quasiparticle equation. The weights Z are from the runs without the basis correction.", "The DFT code gives the quasiparticle levels and their correction for the basis, and our own scripts extrapolate them in k-points and interpolate them onto a denser mesh of k-points."]}, "run_times": {"this_property": ["G₀W₀@r²SCAN quasiparticle energies with their ground state (15 atoms, 18 k-points, 516 bands, 100 eV screening cutoff): 46 s on 4 vCPUs (Intel Xeon).", "G₀W₀@r²SCAN quasiparticle energies with their ground state (15 atoms, 36 k-points, 516 bands, 100 eV screening cutoff): 17 s on 16 vCPUs (Intel Xeon).", "r²SCAN single point with band energies (15 atoms, 4×4×4 k-mesh, bands at 8 k-points): 15 s on 4 vCPUs (Intel Xeon).", "G₀W₀@r²SCAN quasiparticle energies without the basis correction, with their ground state (15 atoms, 36 k-points, 516 bands, 100 eV screening cutoff): 57 s on 4 vCPUs (Intel Xeon).", "G₀W₀@r²SCAN quasiparticle energies with the basis correction, with their ground state (15 atoms, 36 k-points, 356 bands, 101 eV screening cutoff): 62 s on 4 vCPUs (Intel Xeon).", "r²SCAN+SOC single point with band energies (15 atoms, 4×4×4 k-mesh, with a search for the band edges over many further k-points): 8 s on 16 vCPUs (AMD EPYC).", "Together these used 19 vCPU-minutes."]}}